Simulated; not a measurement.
{"formula": "H", "space_group": "P6_3/mmc", "property": "refractive index and optical absorption", "method": {"name": "r²SCAN+rVV10 by independent particles, moved to HSE06's gap, without excitons, local fields, phonons or spin–orbit coupling", "program": "dft", "known_error": "In our tests on three crystals of molecules or rare-gas atoms the refractive index was 6 to 9% too high, partly because their relaxed cells are denser than the measured ones."}, "notes": ["The onsets rest on HSE06's gap, which is too narrow in such crystals, and leave out excitons, which lower a real edge and so take back much of that error, or reverse it. In our two tests, that gap lay 0.3 and 0.4 eV above the measured edge of absorption.", "The remaining notes are on the crystal's structure and ground state.", "In a crystal of molecules, the gap in r²SCAN+rVV10 was typically 35 to 45% narrower than by G₀W₀ in our tests."], "structure": {"cell": {"a": 3.393, "c": 5.283}, "sites": [["H", "4f", "1/3", "2/3", 0.1797]], "relaxed_in": "r²SCAN+rVV10", "starting_structure": "a calculated one from the Materials Project"}, "values": {"refractive_index_at_long_wavelengths": 1.2, "electronic_permittivity": 1.44, "refractive_index_at_589_nm": 1.21, "refractive_index_at_589_nm_by_polarisation": {"across c": 1.17, "along c": 1.28}, "birefringence_at_long_wavelengths": 0.101, "birefringence_at_589_nm": 0.105, "abbe_number": 70, "onset_of_direct_absorption_at_1_per_μm_eV": 10.36, "onset_above_band_gap_eV": 0.15, "onset_of_direct_absorption_at_10_per_μm_eV": 10.53, "direct_absorption_at_589_nm_per_μm": 0, "efficiency_of_an_ideal_solar_cell_0.5_μm_thick_by_direct_absorption_percent": 0.0}, "measured": ["Measured on H2 (solid, P63/mmc): refractive index 1.13 (at 514 nm, 4.4 K, parahydrogen)."], "ground_state": {"method": "r²SCAN+rVV10", "program": "dft", "energy_above_hull_meV_per_atom": 0, "magnetic_order": "none"}, "notes_on_the_results": {"notes": ["Every transition is moved up by 0.94 eV, which makes the least direct gap 10.36 eV, as in HSE06. The band gap in HSE06 is 10.21 eV, and without phonons nothing is absorbed between the two.", "The transition across r²SCAN+rVV10's least direct gap, at Γ, is allowed: its Kane energy 2|p|²/m is 5.93 eV, as a mean over polarisations (0.00 across c and 18 along c).", "Some polarisation reaches 1 per μm at 10.36 eV, and at 11.42 eV all of them do, a spread of 1.06 eV. By axis, it is first reached at 11.42 eV across c and 10.36 eV along c.", "Up to 17 eV, the mean ε₂, smoothed by 0.1 eV, has peaks of 3.0 at 12.4 eV and 0.88 at 14.8 eV."]}, "run_times": {"this_property": ["HSE06 single point with band energies (4 atoms, 144 k-points, bands at 2 k-points): 5 s on 16 vCPUs (AMD EPYC).", "r²SCAN+rVV10 single point with independent-particle optics (4 atoms, 384 k-points, 18 bands, k·p interpolation between the k-points): 15 s on 4 vCPUs (Intel Xeon).", "r²SCAN+rVV10 single point with independent-particle optics (4 atoms, 384 k-points, 1 k-point for the optics, 11 empty bands): 6 s on 4 vCPUs (Intel Xeon).", "Together these used 2.7 vCPU-minutes."]}}